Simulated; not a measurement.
{"formula": "Ti2MnPdSb2", "space_group": "R3m", "property": "electric field gradients and quadrupole couplings", "method": {"name": "r²SCAN", "program": "our DFT code", "known_error": "In our tests on 74 crystals, none a known magnet or with a U, 83 quadrupole couplings lay typically 10% from the measured ones, but small ones can be far off, and in four salts with nearly degenerate d orbitals Fe's Mössbauer splittings were mostly 1.6 to 3 times too large."}, "notes": ["The gradients are for atoms at rest. Vzz is the tensor's principal value of largest size. A coupling is the size of eQVzz/h, for the isotope's tabulated quadrupole moment Q (Stone, IAEA, INDC(NDS)-0833, 2021). A site's number counts its element's sites in the structure's order.", "Spin–orbit coupling is left out, which can move the gradients at and beside Sb. In our tests it moved some heavy elements' by next to nothing, and Bi's in Bi₂Se₃ by over half.", "The gradient at Pd is what is left of large parts that cancel. In our repeats of gradients over 0.3 × 10²¹ V/m² that passed our other checks, our DFT code's and VASP's sizes differed by over a quarter at 3 of 36 sites of Pd and 12 of 55 of Pt.", "The gradients are those of the magnetic state, whose order, uneven filling of the orbitals or slight distortion can give a site a gradient or an asymmetry that the structure's symmetry forbids. Where it makes a site's atoms differ, the largest is given. An NQR line leaves out the hyperfine field of that order, which would split it.", "The remaining notes are on the crystal's structure and ground state.", "r²SCAN can give a metal moments that are too large, or that the real one lacks, and can choose the wrong order."], "caution": "Some of these results are doubtful; see the notes after them.", "values": {"sites": {"Ti1": {"Vzz_1e21_V_per_m2": -2.75, "asymmetry": 0.0, "isotope": "49Ti", "quadrupole_coupling_size_MHz": 16.4, "highest_NQR_line_MHz": 3.52}, "Ti2": {"Vzz_1e21_V_per_m2": 2.0, "asymmetry": 0.0, "isotope": "49Ti", "quadrupole_coupling_size_MHz": 11.9, "highest_NQR_line_MHz": 2.56}, "Mn": {"Vzz_1e21_V_per_m2": 0.28, "asymmetry": 0.0, "isotope": "55Mn", "quadrupole_coupling_size_MHz": 2.25, "highest_NQR_line_MHz": 0.676}, "Pd": {"Vzz_1e21_V_per_m2": -2.18, "asymmetry": 0.0, "isotope": "105Pd", "quadrupole_coupling_size_MHz": 34.8, "highest_NQR_line_MHz": 10.4}, "Sb1": {"Vzz_1e21_V_per_m2": -8.47, "asymmetry": 0.0, "Vzz_axis": "along c (towards a neighbouring Mn)", "isotope": "121Sb", "quadrupole_coupling_size_MHz": 111, "highest_NQR_line_MHz": 33.4}, "Sb2": {"Vzz_1e21_V_per_m2": 7.05, "asymmetry": 0.0, "Vzz_axis": "along c (towards a neighbouring Pd)", "isotope": "121Sb", "quadrupole_coupling_size_MHz": 92.6, "highest_NQR_line_MHz": 27.8}}}, "structure": {"cell": {"a": 4.338, "c": 21.234}, "sites": [["Ti", "3a", 0, 0, 0], ["Ti", "3a", 0, 0, 0.4941], ["Mn", "3a", 0, 0, 0.1204], ["Pd", "3a", 0, 0, 0.6239], ["Sb", "3a", 0, 0, 0.2428], ["Sb", "3a", 0, 0, 0.7504]], "relaxed_in": "r²SCAN", "starting_structure": "a calculated one, made by putting other elements into a structure from the Materials Project or the Crystallography Open Database and relaxing it with the learned potential PET-OMat"}, "ground_state": {"method": "r²SCAN", "program": "our DFT code", "energy_above_hull_meV_per_atom": 30, "magnetic_order": "antiferromagnetic"}, "notes_on_the_results": {"notes": ["By Löwdin's projections, Sb1's p orbital along the axis of Vzz holds 1.33 electrons, and the two across it 1.29 each on average; Sb2's p orbital along the axis of Vzz holds 1.28 electrons, and the two across it 1.32 each on average. These counts move charge from anions to cations, so they compare only between sites with like neighbours, and to about 0.03 electron. In our tests an imbalance of under 0.2 electron followed the gradient poorly.", "At Ti1, Ti2, Mn and Pd, a coarser mesh of k-points may change the gradient by up to a quarter, or by 0.04 × 10²¹ V/m² where it is small."]}, "run_times": {"this_property": ["Our DFT code, r²SCAN single point with electric field gradients, 2 runs (12 atoms, spin-polarised): 37 s (432 k-points) and 64 s (1,024 k-points) on 16 vCPUs (AMD EPYC).", "Our DFT code, r²SCAN single point (12 atoms, 432 k-points, spin-polarised): 40 s on 16 vCPUs (AMD EPYC).", "Together these used 38 vCPU-minutes."]}}